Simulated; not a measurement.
{"formula": "Fe2AsP3", "space_group": "Pm", "property": "dielectric response", "method": {"name": "r²SCAN perturbation theory, at 0 K", "program": "dft"}, "notes": ["In our tests on crystals that have gaps under 1.5 eV and no Pb or Bi, the electronic permittivity was up to 40% off.", "The indices and the reflectance, at normal incidence, hold well below the gap and above the vibrations, and the polarisability is by Clausius and Mossotti's relation. A single permittivity is a mean over directions, and the single index and the reflectance follow from the mean electronic permittivity. The principal indices are listed lowest first, and the birefringence is their spread.", "Tensors have x along a and y in the plane of a and b, and a Born tensor is that of the atom at its site's listed position, with a row for each direction of the field. An element's sites are numbered in the structure's order.", "The listed frequencies are harmonic, at Γ and transverse, with each degenerate set given once. Stability away from Γ wasn't calculated.", "The static permittivity is for a cell that keeps its shape, so it leaves out any part from a piezoelectric strain.", "The remaining notes are on the crystal's structure and ground state.", "r²SCAN puts the magnetic metals Cr, Fe and Co too low in energy beside many of their compounds, so one that has been made can seem unstable, most of all where that element is among its competing phases."], "caution": "Some of these results are doubtful; see the notes after them.", "structure": {"cell": {"a": 5.01, "b": 2.759, "c": 5.72, "beta": 90.67}, "sites": [["Fe", "1a", 0, 0, 0], ["Fe", "1b", 0.4839, 0.5, 0.5139], ["As", "1a", 0.8254, 0, 0.3768], ["P", "1a", 0.1757, 0, 0.6466], ["P", "1b", 0.3236, 0.5, 0.1382], ["P", "1b", 0.6671, 0.5, 0.8777]], "relaxed_in": "r²SCAN", "starting_structure": "a calculated one from the Open Quantum Materials Database"}, "values": {"static_permittivity": 31.9, "electronic_permittivity": 19.3, "ionic_permittivity": 12.6, "refractive_index": 4.4, "principal_refractive_indices": [4.206, 4.384, 4.596], "birefringence": 0.39, "reflectance_below_the_gap": 0.396, "electronic_polarisability_Å3_per_formula_unit": 16.2, "static_permittivity_tensor": [[28.3, 0, 1.2], [0, 38.6, 0], [1.2, 0, 29.0]], "electronic_permittivity_tensor": [[19.2, 0, 0], [0, 17.7, 0], [0, 0, 21.1]], "born_charges_e": [{"site": "Fe1", "mean": -5.75, "tensor": [[-5.48, 0, -0.36], [0, -6.79, 0], [-1.07, 0, -4.99]]}, {"site": "Fe2", "mean": -5.81, "tensor": [[-5.83, 0, 0.14], [0, -6.8, 0], [0.71, 0, -4.8]]}, {"site": "As", "mean": 2.73, "tensor": [[2.61, 0, -0.24], [0, 3.45, 0], [-0.03, 0, 2.12]]}, {"site": "P1", "mean": 3.06, "tensor": [[3.05, 0, -0.2], [0, 3.36, 0], [0.03, 0, 2.78]]}, {"site": "P2", "mean": 2.85, "tensor": [[2.85, 0, 0.3], [0, 3.38, 0], [0.21, 0, 2.32]]}, {"site": "P3", "mean": 2.93, "tensor": [[2.8, 0, 0.35], [0, 3.4, 0], [0.14, 0, 2.58]]}], "infrared_active_frequencies_cm-1": [166, 224, 237, 258, 262, 265, 294, 314, 318, 331, 390, 397, 425, 448, 472], "permittivity_that_each_adds": [0.43, 0.52, 0.39, 0.38, 1.11, 0.04, 0.16, 4.99, 0.36, 1.12, 1.3, 0.7, 0.43, 0.16, 0.52], "other_optical_frequencies_cm-1": [], "highest_polar_longitudinal_frequency_cm-1": 501}, "ground_state": {"method": "r²SCAN", "program": "dft", "energy_above_hull_meV_per_atom": 29, "magnetic_order": "none"}, "notes_on_the_results": {"notes": ["The k-mesh may be coarse for the vibrations. It wasn't refined further, since a small error in their forces would change the static permittivity by under 4%.", "The least direct gap is only 0.82 eV in r²SCAN, whose gaps are usually too narrow, so the electronic permittivity and the figures that grow with it may be too large. In our tests r²SCAN's ε∞ was 7% above measurement in GaAs, but 29% in Cu₂O, whose band edge has d states.", "Of the 12.6 that the ions add to the mean permittivity, 4.99 comes from the vibration at 314 cm⁻¹ (kinetic energy 50% P and 49% Fe), 1.30 from that at 390 cm⁻¹ (65% P and 34% Fe) and 1.12 from that at 331 cm⁻¹ (39% P, 35% Fe and 26% As). The lowest vibration that adds 0.1 or more is at 166 cm⁻¹ (69% As and 22% P), and adds 0.43. The polar vibrations' mean frequency, weighted by what each adds and taken over inverse squares, is 300 cm⁻¹.", "The lowest optical vibration's kinetic energy is 69% As and 22% P, and the highest one's 84% P and 15% Fe.", "The remaining notes are on the crystal's structure and ground state.", "At its size, the gap in r²SCAN is typically 20 to 40% too narrow, by our tests, and can be under half the real one."], "on_the_method": {"known_error": "In our tests against measurements, in r²SCAN, electronic permittivities over 5, in transition metals' compounds, were typically 16% too high (12 crystals), and static ones from 20 to 40 were 16% off (20, mostly measured at room temperature)."}}, "run_times": {"this_property": ["r²SCAN DFPT Γ-point phonons, permittivity and Born charges with their ground state (6 atoms, 270 k-points, further k-points of its own for the field's response): 33 s on 16 vCPUs (AMD EPYC)."]}}